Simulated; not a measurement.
{"formula": "Sr3Sb2Te2S4", "space_group": "R-3m", "property": "infrared spectrum", "method": {"name": "r²SCAN+rVV10, from the harmonic vibrations at Γ and the Born charges, with the response to a field in r²SCAN", "program": "dft", "known_error": "In our tests of r²SCAN on 200 measured infrared and Raman lines of 41 crystals, half of the frequencies were within 1.6% and nine in ten within 7%, soft ones worst, but no intensity was compared with a measurement."}, "notes": ["By symmetry, the optical modes are 5A1g + 5Eg, seen in Raman spectra alone; and 5A2u + 5Eu, seen in infrared spectra alone.", "Only a few kinds of bond are examined in naming a mode's motion, so it may also stretch others.", "The lines are at their harmonic, transverse frequencies. Stability away from Γ wasn't calculated. Intensities are areas, averaged over directions and for a mole of the formula as it's written. A relative one has the largest as 100, and is null where symmetry forbids the line. Brackets give the direction of the field that is absorbed. Only the main shares of the kinetic energy are given.", "The values leave out spin–orbit coupling.", "The remaining notes are on the crystal's structure and ground state.", "Without spin–orbit coupling, a narrow gap in r²SCAN+rVV10 of a compound of Sb, Te, Hg or Tl can be too wide as well as too narrow.", "With spin–orbit coupling a gap in r²SCAN+rVV10 is usually too narrow, so it needn't be nearer the real one than the gap without."], "caution": "Some of these results are doubtful; see the notes after them.", "values": {"infrared_active_lines": 10, "strongest_line_cm-1": 179, "its_intensity_km_per_mol": 1496, "total_intensity_km_per_mol": 6410, "highest_polar_longitudinal_frequency_cm-1": 292, "lines": [{"frequency_cm-1": 23, "symmetry": "Eg", "relative_intensity": null, "raman_active": true, "kinetic_energy": "Sb 58%, Te 36%"}, {"frequency_cm-1": 36, "symmetry": "Eu (⊥ c)", "relative_intensity": 34, "raman_active": false, "kinetic_energy": "Sr 40%, Sb 38%"}, {"frequency_cm-1": 43, "symmetry": "A1g", "relative_intensity": null, "raman_active": true, "kinetic_energy": "Te 44%, Sb 40%"}, {"frequency_cm-1": 66, "symmetry": "Eg", "relative_intensity": null, "raman_active": true, "kinetic_energy": "Sr 67%, S 22%"}, {"frequency_cm-1": 70, "symmetry": "A2u (∥ c)", "relative_intensity": 0, "raman_active": false, "kinetic_energy": "Sr 45%, Te 27%, S 15%"}, {"frequency_cm-1": 91, "symmetry": "Eu (⊥ c)", "relative_intensity": 63, "raman_active": false, "kinetic_energy": "Sr 58%"}, {"frequency_cm-1": 110, "symmetry": "Eu (⊥ c)", "relative_intensity": 55, "raman_active": false, "kinetic_energy": "Te 43%, Sr 37%, Sb 20%", "motion": "stretches Sb–Te"}, {"frequency_cm-1": 112, "symmetry": "Eg", "relative_intensity": null, "raman_active": true, "kinetic_energy": "Te 58%, Sb 30%", "motion": "stretches Sb–Te"}, {"frequency_cm-1": 115, "symmetry": "A1g", "relative_intensity": null, "raman_active": true, "kinetic_energy": "Sr 65%, S 18%, Te 16%"}, {"frequency_cm-1": 156, "symmetry": "A2u (∥ c)", "relative_intensity": 0, "raman_active": false, "kinetic_energy": "Sr 65%, S 17%"}, {"frequency_cm-1": 179, "symmetry": "Eu (⊥ c)", "relative_intensity": 100, "raman_active": false, "kinetic_energy": "S 79%", "motion": "stretches Sr–S"}, {"frequency_cm-1": 180, "symmetry": "Eg", "relative_intensity": null, "raman_active": true, "kinetic_energy": "S 83%", "motion": "stretches Sr–S"}, {"frequency_cm-1": 181, "symmetry": "A1g", "relative_intensity": null, "raman_active": true, "kinetic_energy": "Sb 51%, Te 39%", "motion": "stretches Sb–Te"}, {"frequency_cm-1": 184, "symmetry": "A2u (∥ c)", "relative_intensity": 6, "raman_active": false, "kinetic_energy": "Sb 52%, Te 30%, Sr 16%", "motion": "stretches Sb–Te"}, {"frequency_cm-1": 195, "symmetry": "Eg", "relative_intensity": null, "raman_active": true, "kinetic_energy": "S 90%", "motion": "stretches Sr–S"}, {"frequency_cm-1": 195, "symmetry": "Eu (⊥ c)", "relative_intensity": 68, "raman_active": false, "kinetic_energy": "S 78%, Sr 22%", "motion": "stretches Sr–S"}, {"frequency_cm-1": 201, "symmetry": "A2u (∥ c)", "relative_intensity": 95, "raman_active": false, "kinetic_energy": "S 71%, Sr 28%", "motion": "stretches Sr–S"}, {"frequency_cm-1": 250, "symmetry": "A1g", "relative_intensity": null, "raman_active": true, "kinetic_energy": "S 92%", "motion": "stretches Sr–S"}, {"frequency_cm-1": 266, "symmetry": "A2u (∥ c)", "relative_intensity": 7, "raman_active": false, "kinetic_energy": "S 80%, Sr 16%", "motion": "stretches Sr–S"}, {"frequency_cm-1": 277, "symmetry": "A1g", "relative_intensity": null, "raman_active": true, "kinetic_energy": "S 78%, Sr 21%", "motion": "stretches Sr–S"}]}, "structure": {"cell": {"a": 4.218, "c": 61.342}, "sites": [["Sr", "3a", 0, 0, 0], ["Sr", "6c", 0, 0, 0.2763], ["Sb", "6c", 0, 0, 0.4463], ["Te", "6c", 0, 0, 0.1925], ["S", "6c", 0, 0, 0.0849], ["S", "6c", 0, 0, 0.3618]], "relaxed_in": "r²SCAN+rVV10", "starting_structure": "a calculated one, made by putting other elements into a structure from the Materials Project or the Crystallography Open Database and relaxing it with the learned potential PET-OMat"}, "ground_state": {"method": "r²SCAN+rVV10", "program": "dft", "energy_above_hull_meV_per_atom": 35, "magnetic_order": "none"}, "notes_on_the_results": {"notes": ["The second strongest line, at 201 cm⁻¹, is 95% as strong as the strongest, so a small error could make them change places.", "The Born charges, as means over directions and each element's atoms, are 2.66 for Sr, 4.44 for Sb, −1.75 for Te and −3.34 for S. A line's dipole needn't follow from the mean Born charges, since their principal values run from 2.28 to 3.50 for Sr, from 1.50 to 5.90 for Sb, from −2.46 to −0.34 for Te and from −4.47 to −2.43 for S."]}, "run_times": {"this_property": ["r²SCAN+rVV10 finite-difference Γ-point phonons with their ground state, 2 runs (11 atoms): 65 s (100 k-points) and 96 s (361 k-points) on 16 vCPUs (AMD EPYC).", "r²SCAN DFPT permittivity and Born charges with their ground state (11 atoms, 100 k-points, further k-points of its own for the field's response): 47 s on 16 vCPUs (AMD EPYC).", "Together these used 55 vCPU-minutes."]}}